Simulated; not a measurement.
{"formula": "HoMgIn", "space_group": "P-62m", "property": "plasma frequency and Fermi velocity", "method": {"name": "r²SCAN", "program": "Our DFT code and BoltzTraP2 26.3.1", "known_error": "In our tests on 28 metals, its plasma frequencies missed the measured ones by 13% in the median and were mostly too high, most of all in the magnets Fe and FeSn, at 1.7 and 2.6 times the measured."}, "notes": ["BoltzTraP2 interpolated the bands from 540 irreducible k-points. The sums over the Fermi surface are at 300 K, without spin–orbit coupling. The plasma frequency is Drude's, unscreened. All electrons are taken to have one mean free path λ, which isn't calculated. Correlations that make electrons heavier are left out.", "The remaining notes are on the crystal's structure and ground state.", "Ho is calculated as trivalent, with its 4f electrons held in the core, so their moment and levels are left out. Its PAW file is pslibrary's, regenerated with an added f projector that was set by agreement with VASP."], "caution": "The crystal's structure or ground state is in some doubt; see the notes after the results.", "values": {"plasma_frequency_eV": 1.9, "rms_fermi_velocity_1e5_m_per_s": 5.22, "resistivity_times_mean_free_path_1e-16_ohm_m2": 73.6, "lowest_plasma_frequency_eV": 1.53, "highest_plasma_frequency_eV": 2.48, "resistivity_times_mean_free_path_along_best_axis_1e-16_ohm_m2": 45.2, "resistivity_times_mean_free_path_along_worst_axis_1e-16_ohm_m2": 107}, "structure": {"cell": {"a": 7.469, "c": 4.644}, "sites": [["Ho", "3f", 0.4349, 0, 0], ["Mg", "3g", 0.7585, 0, 0.5], ["In", "1a", 0, 0, 0], ["In", "2d", "1/3", "2/3", 0.5]], "relaxed_in": "r²SCAN", "starting_structure": "a calculated one from the Materials Project"}, "ground_state": {"method": "r²SCAN", "program": "our DFT code", "energy_above_hull_meV_per_atom": 0, "magnetic_order_without_4f_moments": "none"}, "notes_on_the_results": {"notes": ["The plasma frequency is 1.53 eV in the ab plane and 2.48 along c, with a root mean square of 1.90. On their own k-mesh, these sums have 0.13 states per eV and atom at the Fermi level.", "The resistivity times λ is 107 × 10⁻¹⁶ Ω m² in the ab plane and 45.2 along c, with a harmonic mean of 73.6.", "The remaining notes are on the crystal's structure and ground state.", "Learned potentials relaxed some other structures of this formula and put them higher, and DFT didn't calculate them, so one may still be lower."]}, "run_times": {"this_property": ["Our DFT code, r²SCAN single point with band energies (9 atoms, 243 k-points, bands at 48 k-points): 28 s on 4 vCPUs (AMD EPYC).", "Our DFT code, r²SCAN single point with band energies, 6 runs (9 atoms, 243 k-points): from 12 s (bands at 96 k-points) to 29 s (bands at 540 k-points) on 16 vCPUs (AMD EPYC), summing to 2.0 min.", "BoltzTraP2, band interpolation and Boltzmann transport, 4 runs (9 atoms, 6 bands): from 4 s (48 irreducible k-points) to 7 s (540 irreducible k-points) on 4 vCPUs (AMD EPYC), summing to 20 s.", "Together these used 36 vCPU-minutes."]}}